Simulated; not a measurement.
{"formula": "SiS2", "space_group": "P-3m1", "property": "Seebeck coefficient against doping and temperature", "of": {"carriers": "holes"}, "method": {"name": "Boltzmann equation at a constant relaxation time, on HSE06's bands with spin–orbit coupling, as our own script fitted them to its levels and r²SCAN's", "program": "The DFT code and BoltzTraP2 26.3.1", "known_error": "In our only tests with gaps over 1 eV in r²SCAN, on three oxides and TiCoSb, whose gaps reach 2.2 eV, it fell short of all 14 measured coefficients, typically by a third."}, "notes": ["BoltzTraP2 interpolated the bands from 594 k-points that symmetry leaves distinct, and misses further points near the edges by about 2 meV.", "Each mass is that of one parabolic band with as many holes and the same conductivity or Seebeck coefficient.", "While one sign of carrier conducts, the coefficient depends on how the relaxation time changes with energy, and not on its length. The second set of values has scattering in proportion to the density of states, which in doped crystals missed measurements by more, nearly always falling short, and sometimes had the wrong sign.", "Doping only moves the Fermi level in the static crystal's bands, which is crude at 10²¹ per cm³. Phonon drag and polarons are left out, and whether the crystal can be so doped or so heated isn't calculated.", "The remaining notes are on the crystal's structure and ground state.", "The gap in r²SCAN+rVV10 is typically 20 to 30% too narrow, by our tests."], "caution": "Some of these results are doubtful; see the notes after them.", "structure": {"cell": {"a": 3.281, "c": 5.894}, "sites": [["Si", "1a", 0, 0, 0], ["S", "2d", "1/3", "2/3", 0.2229]], "relaxed_in": "r²SCAN+rVV10", "starting_structure": "a calculated one from the Open Quantum Materials Database"}, "values": {"net_doping_per_cm3": [1e+18, 1e+19, 1e+20, 1e+21], "seebeck_coefficient_microvolt_per_K": {"300 K": [668, 470, 276, 103], "600 K": [746, 547, 350, 158], "900 K": [787, 589, 391, 196]}, "seebeck_coefficient_with_scattering_by_density_of_states_microvolt_per_K": {"300 K": [604, 407, 218, 74], "600 K": [697, 499, 303, 119], "900 K": [743, 545, 347, 155]}, "seebeck_coefficient_by_axis_microvolt_per_K": {"a": {"300 K": [668, 470, 276, 102], "600 K": [743, 544, 347, 153], "900 K": [781, 583, 385, 189]}, "c": {"300 K": [653, 456, 268, 176], "600 K": [848, 651, 456, 275], "900 K": [899, 701, 502, 302]}}, "conductivity_over_relaxation_time_1e18_per_ohm_m_s": {"300 K": [0.062, 0.62, 6.2, 60], "600 K": [0.056, 0.56, 5.6, 52], "900 K": [0.048, 0.48, 4.8, 44]}, "conductivity_over_relaxation_time_by_axis_1e18_per_ohm_m_s": {"a": {"300 K": [0.091, 0.91, 9.1, 88], "600 K": [0.081, 0.81, 8.1, 75], "900 K": [0.068, 0.68, 6.8, 63]}, "c": {"300 K": [0.0037, 0.037, 0.35, 3.2], "600 K": [0.0049, 0.049, 0.5, 6.0], "900 K": [0.0071, 0.071, 0.72, 8.1]}}, "fermi_level_below_the_valence_band_top_eV": {"300 K": [-0.13, -0.07, -0.01, 0.09], "600 K": [-0.32, -0.2, -0.08, 0.06], "900 K": [-0.54, -0.36, -0.18, 0.02]}, "conductivity_mass_in_electron_masses": {"300 K": [0.46, 0.46, 0.46, 0.47], "600 K": [0.5, 0.5, 0.51, 0.54], "900 K": [0.59, 0.59, 0.59, 0.63]}, "seebeck_mass_in_electron_masses": {"300 K": [3.9, 3.9, 3.9, 3.7], "600 K": [3.5, 3.5, 3.5, 3.3], "900 K": [3.2, 3.2, 3.2, 3.1]}, "highest_power_factor_over_relaxation_time_1e10_W_per_m_K2_s": {"300 K": 70, "600 K": 130, "900 K": 170}, "doping_at_that_power_factor_per_cm3": {"300 K": 5e+20, "600 K": 8e+20, "900 K": 1e+21}, "seebeck_coefficient_at_that_power_factor_microvolt_per_K": {"300 K": 146, "600 K": 173, "900 K": 196}, "gap_of_these_bands_eV": 2.22}, "ground_state": {"method": "r²SCAN+rVV10", "program": "dft", "energy_above_hull_meV_per_atom": 98, "magnetic_order": "none"}, "notes_on_the_results": {"notes": ["The bands are r²SCAN's, corrected by a fit to HSE06's own levels at 72 k-points. Near the edges the fit misses a point that is left out of it by about 7 meV, on average.", "The bands have a gap of 2.22 eV, against a gap of 1.73 eV in r²SCAN with spin–orbit coupling.", "Within 0.3 eV of their top, the valence bands have maxima at a point near k = (0.14, 0, 0.08) (6 valleys) and at a point near k = (0.09, 0, 0) (6 valleys, 0.26 eV lower). Here k is in the reciprocal axes of the conventional cell. Valleys with a barrier of under 15 meV between them count as one.", "The values without an axis are for grains of all orientations side by side. It can conduct under 5% as well along c as it does at best, so the coefficient there is of little use.", "The highest power factor is sought among the dopings of 10¹⁷ to 10²¹ per cm³ that give the coefficient the carriers' own sign, and leave the Fermi level within 0.5 eV of the gap. At 900 K it is still rising at one of those limits.", "The remaining notes are on the crystal's structure and ground state.", "The crystal lies 98 meV per atom above another structure of this formula, one from the Materials Project in space group P2_1/c.", "Another structure of this formula, a measured one (COD 1010272) in space group Ibam, whose strongest bonds, judged by their lengths, form chains, lies 91 meV per atom below the crystal."]}, "run_times": {"this_property": ["r²SCAN single point, 2 runs (3 atoms): 4 s (196 k-points) and 5 s (847 k-points) on 4 vCPUs (AMD EPYC).", "r²SCAN single point with band energies, 3 runs (3 atoms, 196 k-points): from 4 s (bands at 39 k-points) to 6 s (bands at 141 k-points) on 4 vCPUs (AMD EPYC), summing to 15 s.", "r²SCAN+SOC single point with band energies, 4 runs (3 atoms, 196 k-points): from 7 s (bands at 46 k-points) to 10 s (bands at 24 k-points) on 4 vCPUs (AMD EPYC), summing to 36 s.", "r²SCAN+SOC single point with band energies, 2 runs (3 atoms, 196 k-points): 6 s (bands at 290 k-points) and 6 s (bands at 253 k-points) on 16 vCPUs (AMD EPYC).", "Gaussian-process model of a hybrid's correction to the bands, 3 runs: 2 s each on 4 vCPUs (AMD EPYC), summing to 6 s.", "HSE06+SOC single point with band energies, 2 runs (3 atoms, 144 k-points, light settings): 19 s (bands at 28 k-points) and 19 s (bands at 20 k-points) on 16 vCPUs (AMD EPYC).", "BoltzTraP2, band interpolation and Boltzmann transport (3 atoms, 6 bands, 594 irreducible k-points): 15 s on 4 vCPUs (AMD EPYC).", "BoltzTraP2, band interpolation and search for valleys (3 atoms, 6 bands, 594 irreducible k-points): 11 s on 4 vCPUs (AMD EPYC).", "Together these used 19 vCPU-minutes."]}}